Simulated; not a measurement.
{"formula": "BaC2", "space_group": "I4/mmm", "property": "lattice thermal conductivity", "of": {"temperature_K": 300}, "method": {"name": "harmonic phonons by finite displacements in r²SCAN", "program": "Our DFT code for the forces and phonopy 4.13 for the interpolation, with our own scripts for the force constants and sums", "known_error": "In our tests of r²SCAN, 11 of 136 crystals with a measured structure had an imaginary mode, and in 7 crystals whose lowest mode was at 20i to 73i cm⁻¹, VASP's lay within 9 cm⁻¹ of it."}, "notes": ["Wavevectors q are in the reciprocal axes of the conventional cell.", "The remaining notes are on the crystal's structure and ground state.", "A real form can lie above another if it is made at high pressure or temperature. DFT can also misrank two forms, as r²SCAN puts rutile above anatase, and hcp Co above bcc.", "The gap in r²SCAN is typically 20 to 30% too narrow, by our tests."], "structure": {"cell": {"a": 4.378, "c": 7.243}, "sites": [["Ba", "2a", 0, 0, 0], ["C", "4e", 0, 0, 0.4134]], "relaxed_in": "r²SCAN", "starting_structure": "a calculated one from the Materials Project"}, "values": {"conductivity_W_per_m_K": null}, "ground_state": {"method": "r²SCAN", "program": "our DFT code", "energy_above_hull_meV_per_atom": 51, "magnetic_order": "none"}, "notes_on_the_results": {"notes": ["No conductivity was calculated, since the Boltzmann equation needs every phonon to be real.", "There are imaginary modes at 14 of the 21 wavevectors that were calculated. The lowest calculated mode is 105i cm⁻¹ at q = (1/2, 1/2, 0). It has 100% of its kinetic energy on C, and moves the atoms mostly perpendicular to c. C moves furthest. So the crystal would distort at 0 K, unless zero-point motion prevents it. Heat can make such a structure stable, which harmonic phonons can't show.", "The remaining notes are on the crystal's structure and ground state.", "Another structure of this formula, one from the Materials Project in space group C2/c, lies 6 meV per atom below the crystal."]}, "run_times": {"this_property": ["Our DFT code, r²SCAN single point, 13 runs: from 7 s (3 atoms, 8×8×8 k-mesh) to 22 s (6 atoms, 256 k-points) on 4 vCPUs (AMD EPYC), summing to 3.3 min.", "Our DFT code, r²SCAN single point, 47 runs: from 6 s (12 atoms, 128 k-points) to 22 s (24 atoms, 64 k-points) on 16 vCPUs (AMD EPYC), summing to 12 min.", "Our DFT code, r²SCAN DFPT permittivity and Born charges with their ground state (3 atoms, 200 k-points, further k-points of its own for the field's response): 9 s on 4 vCPUs (AMD EPYC).", "phonopy, phonon spectrum and thermal properties from given force constants (3 atoms): 1 s on 4 vCPUs (AMD EPYC).", "phonopy, phonon density of states from given force constants (3 atoms): 2 s on 4 vCPUs (AMD EPYC).", "Together these used 3.5 vCPU-hours."]}}